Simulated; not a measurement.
{"formula": "Na2PdO2", "space_group": "Immm", "property": "point defect", "of": {"defect": "Pd on Na's site"}, "method": {"name": "DD-RSH-CAM supercell at one k-point, with the atoms held where r²SCAN left them after a search in PBEsol, and corrected for its size", "program": "VASP 6.6.1, with our DFT code for the band gap and the permittivities, and pydefect 0.10.1 for the correction"}, "notes": ["Charges from +3 to −1 were calculated, in a supercell of 60 atoms whose images lie 9.5 Å apart. There, at one mean-value k-point, away from Γ, VASP relaxed 16 defect structures with PBEsol, and then, with r²SCAN, the best at each charge that the defect held. A relaxation stops, often at its first step in the second functional, once it is predicted to gain under 4 meV more in the first or 8 meV in the second, and that gain is counted. One that runs out of steps may have up to 50 meV left. The size correction (after Kumagai and Oba) uses a static permittivity of 5.4 to 10.6 by axis.", "Where Pd has a partly filled d or f shell, its levels are less sure, since its structures and spins come from semilocal functionals, and a hybrid too can misplace such a shell.", "Each charge's spin was chosen at a k-point that splits degenerate levels, and in PBEsol unless another came close there, so a higher one may be the true one. Only the nearest neighbours are listed, so longer bonds may be left out.", "The remaining notes are on the crystal's structure and ground state.", "In our tests on compounds of Rh, Ir, Pd, Pt or Au with oxygen or a halogen, the gap in r²SCAN was typically 30 to 50% narrower than HSE06's, which may itself be too wide."], "caution": "Some of these results are doubtful; see the notes after them.", "values": {"host_band_gap_eV": 4.86, "stable_charges": [1, 0, -1], "transition_levels": [{"charges": "+1/0", "above_valence_band_eV": 1.35, "below_conduction_band_eV": 3.5}, {"charges": "0/-1", "above_valence_band_eV": 3.39, "below_conduction_band_eV": 1.46}]}, "structure": {"cell": {"a": 3.071, "b": 4.549, "c": 9.63}, "sites": [["Na", "4i", 0, 0, 0.3201], ["Pd", "2a", 0, 0, 0], ["O", "4j", 0.5, 0, 0.14]], "relaxed_in": "r²SCAN", "starting_structure": "a calculated one, made by putting other elements into a structure from the Materials Project or the Crystallography Open Database and relaxing it with the learned potential PET-OMat"}, "ground_state": {"method": "r²SCAN", "program": "our DFT code", "energy_above_hull_meV_per_atom": 0, "magnetic_order": "none"}, "notes_on_the_results": {"notes": ["VASP then ran DD-RSH-CAM on three of the defect's structures and on the perfect cell, with the atoms held. Those are the states that were stable in r²SCAN or might become so, with any other spin that lay lowest in PBEsol but that neither of the two could hold, and the hybrid hasn't tested any other charge. The valence-band top is the perfect cell's highest level, moved by r²SCAN's step from its k-point to the true top, and the gap of 4.9 eV is DD-RSH-CAM's by our DFT code. DD-RSH-CAM's share of exact exchange falls from 100% at short range to 24% at long range, which is the inverse of the crystal's electronic permittivity, and is half way between at 0.4 Å. Where a band edge is made of d levels whose shell isn't full, DD-RSH-CAM's gap can be far too wide: by 1 to 3 eV in the monoxides from MnO to NiO (Liu et al., 2020, J. Phys.: Condens. Matter 32, 015502). In our tests it is 0.7 eV too wide in TiO₂, whose shell is empty, and in LiCoO₂, whose cobalt has no moment, it is 6.5 eV where HSE06 gives 4.2.", "As the Fermi level rises through the gap, the defect's charge goes from +1 to 0, then −1. (+1/0) lies 1.35 eV above the valence-band top and 3.50 eV below the conduction-band bottom. (0/−1) lies 3.39 eV above the valence-band top and 1.46 eV below the conduction-band bottom.", "Counting from the valence-band top, the study from r²SCAN's energies, in HSE06's gap of 3.1 eV, has (+1/0) at 0.92 eV; (0/−1) at 1.77 eV. That puts (+1/0) 2.19 eV and (0/−1) 1.34 eV below HSE06's conduction-band bottom.", "At a charge of +1, it has 4 O at 2.04 to 2.51 Å, where Na had 4 O at 2.31 Å, and lies 0.3 Å off the site. At a charge of 0, with one unpaired electron and 83% of the atoms' spin on one Pd, it has 2 O at 2.10 Å, where Na had 4 O at 2.31 Å (of which 2 O are now 2.65 Å away), and lies 0.4 Å off the site. At a charge of −1, it has 2 O at 2.13 Å, where Na had 4 O at 2.31 Å (of which 2 O are now 2.85 Å away), and lies 0.5 Å off the site.", "At a charge of +1, DD-RSH-CAM leaves a force of 0.9 eV/Å, net of any in the perfect cell, on an atom, so that state might gain up to some tenths of an eV by relaxing."], "on_the_method": {"known_error": "This sort of defect wasn't checked systematically, but donors' levels deeper than 0.1 eV were 0.4 eV from measured ones on average, and anion vacancies' 0.2 eV."}}, "run_times": {"this_property": ["Our DFT code, r²SCAN DFPT permittivity and Born charges with their ground state (5 atoms, 240 k-points, further k-points of its own for the field's response): 21 s on 4 vCPUs (Intel Xeon).", "Our DFT code, RPA@r²SCAN dielectric matrix at one q-point with its ground state (5 atoms, 9 k-points, 604 empty bands, 150 eV screening cutoff): 6 s on 4 vCPUs (Intel Xeon).", "Our DFT code, DD-RSH-CAM single point (5 atoms, 135 k-points): 11 s on 16 vCPUs (AMD EPYC).", "Our DFT code, DD-RSH-CAM's screened stand-in single point with band energies (5 atoms, 135 k-points, bands at 7 k-points): 81 s on 16 vCPUs (Intel Xeon).", "Our DFT code, r²SCAN single point (5 atoms, 135 k-points): 7 s on 4 vCPUs (Intel Xeon).", "Our DFT code, HSE06 single point with band energies (5 atoms, 135 k-points, bands at 7 k-points): 34 s on 16 vCPUs (Intel Xeon).", "Our DFT code, r²SCAN single point with band energies (5 atoms, 384 k-points, bands at 4 k-points): 8 s on 4 vCPUs (Intel Xeon).", "Our DFT code, r²SCAN DFPT Γ-point phonons, permittivity and Born charges with their ground state (5 atoms, 240 k-points, further k-points of its own for the field's response): 12 s on 16 vCPUs (Intel Xeon).", "pydefect, finite-size charge corrections, 17 runs: 2 to 3 s each on 4 vCPUs, summing to 40 s.", "Its runs, timed or not, include those on the perfect crystal, and the semilocal search for the defect's structures."]}}